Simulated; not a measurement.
{"formula": "La2BiN", "space_group": "P4/nmm", "property": "optical response and colour of a metal", "method": {"name": "r²SCAN+rVV10", "program": "dft", "known_error": "In our tests on 21 metals, its reflectance near 633 nm missed the measured one by 4 percentage points in the median, but by 19 to 28 in copper, TiN and AuAl₂, and in an earlier test by 38 in VN."}, "notes": ["The spectrum is that of independent particles, without local fields or spin–orbit coupling. The free electrons' damping isn't calculated, but taken as 0.1 eV. The transitions between bands are smeared by 0.1 eV, and their lifetimes, which would smooth peaks and dips, are left out.", "A reflectance is a flat surface's at normal incidence, and the colour is that of its mirror reflection in daylight. They and ε are means over polarisations. The film is free-standing and has that mean ε, and the sunlight is AM1.5G. The sphere is far smaller than the wavelength, and a value for a range is a mean over photon energy.", "r²SCAN+rVV10 misplaces the f levels of La, so the transitions from or to them are unreliable."], "caution": "Some of these results are doubtful; see the notes after them.", "values": {"unscreened_plasma_energy_of_free_electrons_eV": null, "polarisation_of_plasmon_and_onset": "none, as they are those of the mean ε", "lowest_plasmon_eV": null, "interband_onset_eV": null, "reflectance_percent": {"450 nm": 37, "550 nm": 37, "633 nm": 36, "650 nm": 36}, "permittivity_at_633_nm": {"ε1": 13, "ε2": 7.5}, "interband_ε2": {"0.5 eV": 6.7, "0.75 eV": 5.5, "1 eV": 4.7, "1.25 eV": 5.0, "1.5 eV": 5.8, "2 eV": 7.6, "3 eV": 12, "5 eV": 8.8}, "colour_CIELAB": {"L*": 68, "a*": -1, "b*": -1, "C*": 1}, "sunlight_absorbed_by_an_opaque_piece_percent": 64, "daylight_through_a_10_nm_film_percent": 38, "width_of_hyperbolic_range_eV": 0.0, "absorption_of_a_small_sphere_in_water_um2_per_um3": {"400 to 700 nm": 8.5, "700 to 1350 nm": 2.6}, "mean_interband_ε2_from_800_to_2500_nm": 5.4}, "structure": {"origin_choice": 2, "cell": {"a": 4.811, "c": 9.499}, "sites": [["La", "2a", 0.75, 0.25, 0], ["La", "2c", 0.25, 0.25, 0.3269], ["Bi", "2c", 0.25, 0.25, 0.6995], ["N", "2c", 0.25, 0.25, 0.0884]], "relaxed_in": "r²SCAN+rVV10", "starting_structure": "a calculated one from the Materials Project"}, "ground_state": {"method": "r²SCAN+rVV10", "program": "dft", "energy_above_hull_meV_per_atom": 0, "magnetic_order": "none"}, "notes_on_the_results": {"notes": ["In this method it is a semimetal, whose few free carriers depend on how the Fermi level is smeared. Their plasma energy comes out about 0.6 eV, which is too rough to count as a value, and the plasmon gets none either.", "Up to 8 eV, the mean ε₂ of the transitions between bands has a local peak of 13 at 3.6 eV. It is already over 1 at 0.3 eV, the lowest energy that is looked at, so no onset is given.", "At 633 nm, depending on the polarisation, it reflects 35% across c and 39% along c, a contrast of 4 points.", "The absorption of a small sphere of it in water has no strong, clear peak between 0.5 and 5 eV, but rises to 52 μm² per μm³ by 5 eV. The sphere's plasmon needs ε₁ near −3.5 and a small ε₂.", "From 4.71 eV to 5.71 eV, ε₁ is negative for one polarisation and positive for another, and that is the widest of several such stretches. But to count as hyperbolic it has to be larger in size than ε₂ in both, and no such range is 0.05 eV wide. Within that stretch it comes nearest at 5.45 eV, where ε is −2.2 + 8.3i across c and 2.1 + 8.0i along c.", "The remaining notes are on the crystal's structure and ground state.", "The ground state's bands, in r²SCAN+rVV10, touch or overlap only slightly, and that functional can close a real gap.", "Spin–orbit coupling takes the ground state's density of states at the Fermi level from 0.06 to 0.10 per eV per atom."]}, "run_times": {"this_property": ["r²SCAN+rVV10 single point with independent-particle optics (8 atoms, 294 k-points, 109 empty bands): 24 min on 4 vCPUs (AMD EPYC)."]}}